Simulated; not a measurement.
{"material": "amorphous SiO₂/largely crystalline HfO₂ with an oxide layer of 75% Ti and 25% Ga", "family": "dipole layers between amorphous silica and largely crystalline hafnia", "design": {"dopant": "Ga", "codopant": "Ti", "share": 75}, "added_cations_1e14_per_cm2": {"Ga": 1.81, "Ti": 5.44}, "method": "Learned potentials made this structure. NEP89 quenched the two films, and PET-MAD relaxed them, and then, with every mass set to 25 u, melted the middle of the stack at 5000 K, held it at 3200 K for 4.5 ps, cooled it to 1400 K in 9 ps and then to 100 K, and relaxed it. r²SCAN at 500 eV (PAW, Γ point, dipole correction) then relaxed it for up to 12 steps, towards 0.12 eV/Å. Atoms tagged 0 stayed where the potentials put them, and those tagged 2 moved as one body. The undoped stacks' and crystalline oxides' values were calculated beforehand in the DFT code, with the same PAW files. A threshold shift is the vacuum step of a blank, which is the same stack with a layer of HfO₂, less this stack's.", "check_against_measurements": "This method missed its check: for six elements, differences between mean shifts were 0.32 V off, where 0.25 was allowed and predicting no change gives 0.44. That supports a large change's direction, and not its size. The other quantities are unchecked. No measured shift was compared for Ga. Measured with Ti alone, in other stacks: about +0.25 V for 1 nm of its oxide (Maeng et al., Applied Physics Letters 96, 082905, 2010).", "limits": "There is no silicon channel, gate metal or fixed charge, and the layer was put at the interface by hand. The potentials have no explicit long-range electrostatics. PET-MAD's energies favour large dipoles more than r²SCAN's do, so it probably exaggerates differences between layers. The slab's free faces can set its gap. The melt's height is fixed by an assumed volume for each oxide, which the added thickness mostly repeats.", "note": "This is one small glass. Its step scatters from glass to glass by 0.6 to 1.2 V, depending on the layer, so only the mean of many is a prediction. A state's shares are as the DFT code divides it among the atoms, and another division would give other shares.", "zero_of_the_shifts": "The blank only adds HfO₂ to HfO₂, which should shift nothing, yet its vacuum step lies 0.26 ± 0.05 V from that of the stack with no layer, for an unknown cause. So the zero of these shifts is unsure by about that much, and those from the blank were mostly more negative than the measured ones.", "threshold_shift_of_all_cells_V": {"mean": 0.003, "standard_error": 0.065, "cells": 126, "mean_from_the_stack_with_no_layer": 0.259}, "r2SCAN": {"vacuum_step_hafnia_less_silica_eV": -2.455, "slab_gap_eV": 2.834, "highest_filled_state_shares": {"O": 0.96, "Si": 0.04, "Hf": 0.0, "Ga": 0.0, "Ti": 0.0}, "lowest_empty_state_shares": {"O": 0.18, "Si": 0.0, "Hf": 0.03, "Ga": 0.0, "Ti": 0.79}, "threshold_shift_V": 0.549, "largest_force_left_eV_per_angstrom": 0.089, "dopants": {"Ga": {"effective_coordination_number": 4.03, "oxygen_bond_angstrom": 1.865, "share_of_its_oxygens_on_Si": 0.22, "share_of_its_oxygens_on_Hf": 0.56}, "Ti": {"effective_coordination_number": 4.22, "oxygen_bond_angstrom": 1.859, "share_of_its_oxygens_on_Si": 0.26, "share_of_its_oxygens_on_Hf": 0.57}}, "Si_O_Si_bridges": 44, "oxygens_on_one_Si": 8, "O_O_bonds": 0}, "structure_from_the_learned_potentials": {"cell_angstrom": [10.5, 10.5, 29.0], "elements": "O O O O O Si O Si O O O O Si O Si O Si O Si O O O O Si O Si Si Si O Si O O O Si O Si Si O Si Si O O Si O O Si O Si O O O O O O O Si Si O O O O Si O O O O O O Si O O Si O Hf O O O O Hf Hf O O Hf O O Hf O O Hf O Hf O O O O O Hf O Hf O O O O O O O Hf O O O Hf Hf Hf O O Hf O Hf Hf O O O Hf Hf Hf O O O O O O Hf Hf Hf O O Hf O O O O O O Hf O O O O Ga Ti O O O O O O Ti Ti O Ti Ti O O O O Ti Ga", "tags": "00010111010101100110000000010110111000000010110111001100010111111011110112222121121122112121222212112222122121122112121222111122211211121111121211111111111111111111111", "positions_angstrom": [[1.98, 3.914, 8.014], [7.871, 2.614, 8.132], [5.545, 5.747, 6.636], [4.817, 7.719, 10.417], [4.013, 0.08, 6.056], [1.331, 2.237, 11.787], [4.024, 5.148, 10.502], [1.55, 5.188, 11.512], [9.98, 6.447, 5.254], [10.047, 3.992, 14.696], [4.756, 4.007, 8.404], [7.027, 0.958, 11.892], [0.583, 4.335, 8.744], [6.841, 9.531, 10.09], [3.091, 10.486, 12.286], [0.914, 9.46, 8.994], [7.845, 2.907, 6.517], [2.149, 3.653, 11.704], [1.921, 0.125, 9.61], [8.814, 4.104, 5.996], [8.344, 1.584, 5.682], [6.611, 7.559, 8.313], [1.002, 4.284, 5.6], [5.262, 9.753, 6.672], [1.362, 9.98, 6.48], [8.335, 0.04, 6.204], [10.143, 5.045, 6.095], [9.849, 4.034, 13.102], [5.351, 8.254, 6.049], [4.776, 6.07, 14.438], [10.364, 2.648, 12.377], [2.798, 0.661, 8.308], [0.297, 5.255, 12.552], [7.876, 0.006, 10.906], [0.01, 10.459, 18.125], [9.176, 7.733, 5.893], [5.084, 4.227, 6.834], [10.095, 8.07, 7.19], [2.203, 3.553, 6.426], [0.196, 9.522, 7.545], [6.27, 3.27, 6.266], [4.989, 9.603, 8.259], [5.631, 1.758, 11.94], [9.394, 0.018, 7.459], [8.698, 1.126, 10.052], [5.19, 4.175, 9.976], [2.123, 1.965, 6.121], [4.125, 6.52, 11.372], [8.9, 9.522, 11.681], [6.446, 5.057, 10.554], [6.756, 10.362, 6.543], [8.835, 9.25, 5.275], [3.205, 9.421, 13.477], [4.522, 0.615, 11.959], [10.26, 2.956, 8.916], [2.582, 0.539, 6.708], [6.294, 7.138, 6.766], [2.647, 9.855, 10.843], [7.734, 7.048, 6.085], [4.906, 6.324, 12.804], [8.592, 3.938, 10.352], [7.883, 5.047, 11.316], [8.277, 4.35, 12.768], [2.503, 6.508, 11.75], [1.289, 1.447, 10.349], [10.331, 5.324, 7.697], [5.35, 2.704, 10.637], [0.896, 5.219, 10.036], [8.799, 2.617, 9.444], [5.635, 2.598, 13.306], [3.7, 4.014, 6.018], [5.772, 8.578, 9.328], [3.344, 2.503, 18.17], [1.743, 7.392, 22.218], [5.24, 0.71, 23.746], [10.492, 1.023, 21.919], [5.239, 3.517, 23.684], [3.783, 5.108, 17.858], [8.743, 2.142, 22.213], [5.189, 1.206, 18.232], [4.924, 2.247, 16.341], [1.74, 0.71, 23.741], [3.528, 3.856, 19.631], [7.101, 0.751, 15.17], [5.244, 8.77, 23.692], [5.244, 7.394, 22.222], [1.554, 8.973, 15.854], [0.022, 5.069, 18.029], [3.493, 10.058, 23.317], [1.749, 7.677, 19.991], [10.494, 10.06, 23.315], [8.944, 6.096, 16.311], [3.492, 1.024, 21.926], [8.743, 5.957, 23.743], [5.238, 5.956, 23.745], [6.996, 8.802, 21.74], [1.697, 1.115, 18.507], [10.492, 6.276, 21.923], [8.741, 1.106, 18.439], [5.264, 7.639, 20.066], [1.741, 5.956, 23.739], [3.492, 6.277, 21.923], [1.739, 3.517, 23.678], [6.992, 6.278, 21.93], [1.867, 3.716, 16.231], [3.486, 3.546, 21.728], [10.49, 4.806, 23.308], [7.005, 10.356, 17.844], [10.492, 8.797, 21.737], [8.706, 4.917, 19.734], [10.498, 3.753, 19.607], [3.488, 4.806, 23.309], [5.241, 2.142, 22.216], [8.76, 2.398, 20.07], [1.688, 2.423, 20.091], [6.994, 10.06, 23.321], [5.217, 2.434, 19.972], [1.741, 2.142, 22.21], [6.962, 9.043, 19.561], [1.746, 8.768, 23.687], [8.741, 3.518, 23.682], [10.487, 3.548, 21.725], [1.814, 6.452, 18.267], [7.007, 9.36, 15.663], [10.489, 9.036, 19.613], [8.681, 10.191, 19.852], [6.99, 3.551, 21.73], [6.992, 1.027, 21.932], [8.744, 8.769, 23.695], [3.596, 7.062, 14.958], [1.75, 10.19, 19.938], [6.99, 4.807, 23.314], [6.987, 3.78, 19.57], [3.508, 9.071, 19.582], [8.735, 7.685, 20.02], [8.747, 0.711, 23.743], [8.735, 6.41, 18.338], [1.825, 4.97, 19.699], [5.281, 5.038, 19.87], [6.866, 7.59, 18.113], [6.833, 5.179, 17.906], [3.501, 8.8, 21.736], [8.944, 8.929, 16.231], [8.744, 7.396, 22.223], [4.457, 4.561, 14.93], [2.078, 1.179, 12.761], [5.262, 10.191, 19.732], [10.06, 7.84, 13.98], [7.314, 5.322, 15.946], [5.276, 6.417, 18.563], [7.402, 8.593, 13.85], [10.434, 2.401, 18.108], [6.156, 6.506, 15.226], [3.405, 0.008, 18.053], [4.96, 9.33, 15.838], [1.177, 6.361, 16.186], [6.255, 2.344, 15.002], [8.688, 8.043, 12.754], [3.62, 7.554, 18.176], [0.401, 4.71, 16.132], [10.459, 8.024, 15.748], [8.282, 6.601, 11.585], [7.051, 2.341, 18.176], [0.015, 7.628, 18.115], [7.375, 3.604, 15.491], [3.324, 8.812, 15.187], [3.698, 3.762, 16.408]]}, "structure_after_r2SCAN": {"cell_angstrom": [10.5, 10.5, 29.0], "elements": "O O O O O Si O Si O O O O Si O Si O Si O Si O O O O Si O Si Si Si O Si O O O Si O Si Si O Si Si O O Si O O Si O Si O O O O O O O Si Si O O O O Si O O O O O O Si O O Si O Hf O O O O Hf Hf O O Hf O O Hf O O Hf O Hf O O O O O Hf O Hf O O O O O O O Hf O O O Hf Hf Hf O O Hf O Hf Hf O O O Hf Hf Hf O O O O O O Hf Hf Hf O O Hf O O O O O O Hf O O O O Ga Ti O O O O O O Ti Ti O Ti Ti O O O O Ti Ga", "tags": "00010111010101100110000000010110111000000010110111001100010111111011110112222121121122112121222212112222122121122112121222111122211211121111121211111111111111111111111", "positions_angstrom": [[1.98, 3.914, 8.014], [7.871, 2.614, 8.132], [5.545, 5.747, 6.636], [4.742, 7.704, 10.34], [4.013, 0.08, 6.056], [1.278, 2.216, 11.742], [3.94, 5.13, 10.469], [1.489, 5.163, 11.526], [9.98, 6.447, 5.254], [9.832, 3.794, 14.61], [4.756, 4.007, 8.404], [6.987, 1.012, 11.811], [0.583, 4.335, 8.744], [6.796, 9.507, 10.112], [3.032, 10.474, 12.266], [0.914, 9.46, 8.994], [7.845, 2.907, 6.517], [2.094, 3.632, 11.702], [1.915, 0.125, 9.584], [8.814, 4.104, 5.996], [8.344, 1.584, 5.682], [6.611, 7.559, 8.313], [1.002, 4.284, 5.6], [5.262, 9.753, 6.672], [1.362, 9.98, 6.48], [8.335, 0.04, 6.204], [10.143, 5.045, 6.095], [9.745, 3.963, 13.02], [5.351, 8.254, 6.049], [4.604, 6.107, 14.304], [10.279, 2.605, 12.268], [2.798, 0.661, 8.308], [0.253, 5.189, 12.6], [7.836, 0.023, 10.86], [-0.221, 10.478, 17.828], [9.176, 7.733, 5.893], [5.084, 4.227, 6.834], [10.095, 8.07, 7.19], [2.203, 3.553, 6.426], [0.196, 9.522, 7.545], [6.27, 3.27, 6.266], [4.989, 9.603, 8.259], [5.558, 1.742, 11.88], [9.394, 0.018, 7.459], [8.689, 1.109, 10.007], [5.103, 4.14, 9.972], [2.123, 1.965, 6.121], [4.034, 6.528, 11.29], [8.879, 9.562, 11.638], [6.36, 4.99, 10.568], [6.756, 10.362, 6.543], [8.835, 9.25, 5.275], [3.018, 9.352, 13.405], [4.513, 0.551, 12.094], [10.26, 2.956, 8.916], [2.582, 0.539, 6.708], [6.294, 7.138, 6.766], [2.676, 9.874, 10.798], [7.734, 7.048, 6.085], [4.835, 6.383, 12.707], [8.557, 3.929, 10.314], [7.825, 5.037, 11.242], [8.192, 4.365, 12.704], [2.43, 6.492, 11.731], [1.26, 1.43, 10.316], [10.331, 5.324, 7.697], [5.184, 2.636, 10.575], [0.831, 5.206, 10.057], [8.802, 2.605, 9.424], [5.572, 2.683, 13.179], [3.7, 4.014, 6.018], [5.746, 8.566, 9.308], [3.128, 2.513, 17.878], [1.513, 7.434, 21.906], [5.011, 0.751, 23.434], [10.263, 1.065, 21.608], [5.01, 3.558, 23.372], [3.582, 5.117, 17.577], [8.514, 2.184, 21.901], [4.974, 1.196, 17.954], [4.715, 2.201, 16.067], [1.511, 0.752, 23.429], [3.308, 3.872, 19.329], [6.974, 0.695, 14.987], [5.014, 8.812, 23.38], [5.014, 7.436, 21.911], [1.352, 8.971, 15.765], [-0.194, 5.099, 17.776], [3.264, 10.1, 23.006], [1.527, 7.706, 19.694], [10.265, 10.102, 23.004], [8.755, 6.089, 16.041], [3.262, 1.066, 21.614], [8.513, 5.999, 23.431], [5.008, 5.998, 23.434], [6.767, 8.844, 21.429], [1.468, 1.128, 18.189], [10.263, 6.318, 21.612], [8.513, 1.12, 18.13], [5.031, 7.668, 19.764], [1.511, 5.998, 23.427], [3.262, 6.319, 21.611], [1.509, 3.559, 23.367], [6.762, 6.319, 21.619], [1.685, 3.735, 16.0], [3.256, 3.588, 21.417], [10.26, 4.848, 22.996], [6.763, 10.37, 17.593], [10.262, 8.839, 21.426], [8.481, 4.943, 19.442], [10.27, 3.763, 19.301], [3.259, 4.848, 22.998], [5.012, 2.184, 21.905], [8.537, 2.425, 19.761], [1.462, 2.441, 19.779], [6.764, 10.102, 23.01], [4.987, 2.462, 19.678], [1.512, 2.183, 21.898], [6.733, 9.068, 19.262], [1.516, 8.81, 23.375], [8.512, 3.56, 23.37], [10.258, 3.59, 21.413], [1.609, 6.46, 17.983], [6.805, 9.294, 15.439], [10.26, 9.069, 19.304], [8.456, 10.225, 19.556], [6.761, 3.593, 21.419], [6.763, 1.069, 21.62], [8.514, 8.811, 23.383], [3.395, 7.045, 14.838], [1.518, 10.219, 19.632], [6.761, 4.849, 23.003], [6.766, 3.803, 19.266], [3.274, 9.093, 19.275], [8.508, 7.719, 19.719], [8.518, 0.752, 23.431], [8.518, 6.433, 18.053], [1.616, 4.987, 19.408], [5.057, 5.072, 19.59], [6.635, 7.606, 17.829], [6.618, 5.189, 17.641], [3.272, 8.842, 21.424], [8.698, 8.87, 16.088], [8.514, 7.438, 21.912], [4.303, 4.582, 14.734], [2.024, 1.172, 12.734], [5.022, 10.21, 19.458], [9.922, 7.834, 13.828], [7.129, 5.309, 15.687], [5.056, 6.427, 18.269], [7.204, 8.551, 13.627], [10.202, 2.428, 17.798], [5.957, 6.558, 15.126], [3.176, 0.014, 17.755], [4.778, 9.319, 15.7], [0.968, 6.36, 15.941], [6.146, 2.298, 14.845], [8.567, 8.046, 12.602], [3.401, 7.575, 17.876], [0.204, 4.694, 15.911], [10.26, 8.022, 15.594], [8.237, 6.592, 11.446], [6.816, 2.354, 17.891], [-0.199, 7.634, 17.838], [7.233, 3.575, 15.362], [3.128, 8.788, 15.112], [3.512, 3.727, 16.142]]}, "run_times": ["melt and quench of 2 cells with the learned potential PET-MAD, 64 runs (167 atoms): 2,525 to 5,817 s each on 4 vCPUs (AMD EPYC, Intel Xeon).", "r²SCAN relaxation, 128 runs (167 atoms): 104 to 1,191 s each on 16 vCPUs (AMD EPYC, Intel Xeon).", "HSE06 single point, 4 runs (167 atoms): 773 to 1,158 s each on 16 vCPUs (Intel Xeon)."]}